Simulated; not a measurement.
{"material": "SnSSe (Se–Sn–S from the bottom) on HfSe₂, antiparallel", "series": ["One layer on HfSe₂, antiparallel, on a common lattice: the upper layer changes", "SnSSe (Se–Sn–S from the bottom) on one layer, antiparallel, on a common lattice: the lower layer changes"], "method": "Plane-wave PAW DFT in VASP, with static nuclei and a dipole correction, for a free-standing stack. It's relaxed in r²SCAN+rVV10 at 380 eV and 12×12 k-points, and again in each of rev-vdW-DF2, optB86b-vdW and LDA, on that method's own lattice. The layers are strained to one lattice, at which their tensions cancel, so there is no moiré. HSE06-D3(BJ) gives single points on the r²SCAN+rVV10 structures, at 350 eV and 9×9 k-points. Levels are generalised Kohn–Sham ones, on the mesh and the lines of symmetry, or for HSE06 on its mesh and at the main method's edges and valleys. Spin–orbit coupling is left out unless it's named, and starts with spin were tried in r²SCAN+rVV10. Each layer's type of structure is assumed, and it may never have been made in that form. The whole upper layer is shifted along the cell's long diagonal, and at each shift only its mean place in the plane is held. Each stacking keeps its symmetry, which in the hollows is threefold. Barriers and stresses are read from a Fourier series through those energies and slopes. Real bilayers switch by moving their walls, so the barrier gives no coercive field. The FFT grids are set by hand, so that compared runs share them, and VASP warns wherever one is under its accurate size.", "definitions": "In the eclipsed stacking the facing anions lie over each other, and the hollow ones are a third and two thirds of the cell's long diagonal from it. A stacking's letters are its planes' sites from the bottom, with capitals for the anions and a space between layers. Two layers are parallel if the sites run the same way from the first plane of each to its second. The binding energy is against the layers alone on the same lattice, per area of one interface, and a spacing is between the facing planes of atoms. The potential's step is the electrostatic potential in the vacuum above less that below, and so is positive where the dipole points up. An electron's vacuum level is that much higher below than above. The polarisation is the dipole per area, which is ε₀ times the step. The moved electrons are those that cross the middle of a gap as the layers are put together.", "known_errors": ["Against measurements, r²SCAN+rVV10's mean absolute error, as a share of their mean, is 16% for the steps of BN's and four dichalcogenides' parallel stacks of 2 to 6 layers (chiefly Wang et al., arXiv:2108.07659, and Cao et al., arXiv:2407.20303; 14 values, mostly too low; 18% in changes between like cases, with 13 of 16 the right way; mark met); 2.8% for a BN bilayer's steps up to 1.7 GPa (arXiv:2609.30491; 5 values, mostly too high; 13% in changes between like cases, with 10 of 10 the right way; mark met); 6% for the splittings at K between the layers of WSe₂ (2 values; 36% in changes between like cases, with 1 of 1 the right way; mark met); 7% for bilayers' shear modes (10 values, mostly too low; 29% in changes between like cases, with 4 of 4 the right way; mark met); 6% for their breathing modes (7 values, mostly too low; 48% in changes between like cases, with 5 of 5 the right way; mark met); 51% for a shear wall's width in WS₂ (Weston et al., arXiv:1911.12664, who don't define it; 1 value, too high; mark missed); 0.3% for hexagonal layers' lattice constants, against their bulk crystals' (11 values, mostly too high; 2.2% in changes between like cases, with 53 of 53 the right way; mark met); 1.6% for the distances between layers' middles, against their bulk crystals' (13 values, mostly too high; 3.4% in changes between like cases, with 67 of 67 the right way; mark met). The marks are our own, and were set beforehand.", "Barriers and binding energies weren't checked against measurements. In an early sample of these bilayers, the bridge's energy differs from the RPA's by 6% (40 cases, and 30% at worst) in r²SCAN+rVV10, and by 77% (40 cases, mostly above, and 124% at worst) in HSE06-D3(BJ). Neither the RPA nor HSE06-D3(BJ) has its own spacings, on which that energy depends steeply.", "The LDA has no long-range dispersion. Its binding energies in an early sample of bilayers differ from r²SCAN+rVV10's by 34% (144 cases, mostly below, and 50% at worst).", "In an early sample, Quantum ESPRESSO differs from VASP by 7% (47 cases, mostly below, and at worst −9.9 against +1.9 mV) in the step, and 11% (56 cases, mostly below, and 18% at worst) in the bridge's energy. Each such percentage is the sum of the differences' sizes over the sum of the values'. A later case can differ by more than the sample's worst.", "A Janus layer's own step differs between the codes through Quantum ESPRESSO's potentials, which were made for PBE. In one MoSSe layer its step is 11% under VASP's with PseudoDojo's and 5% over with SG15's, while harder potentials move VASP's by under 2%.", "Band edges and gaps weren't checked against measurements. These methods' gaps, HSE06's included, are usually under a free layer's quasiparticle gap."], "layers_from_the_bottom": [{"layer": "HfSe₂", "structure": "octahedral (T)", "r²SCAN+rVV10": {"own_lattice_constant_A": 3.748, "strain_percent": -0.16, "size_of_its_own_step_V": 0.0}}, {"layer": "SnSSe (Se–Sn–S from the bottom)", "structure": "octahedral (T)", "r²SCAN+rVV10": {"own_lattice_constant_A": 3.736, "strain_percent": 0.16, "size_of_its_own_step_V": 0.302}}], "symmetry": "The two hollow stackings aren't related by symmetry, so they can differ in energy, and their dipoles needn't be opposite.", "lattice_constant_A": {"r²SCAN+rVV10": 3.742, "rev-vdW-DF2": 3.746, "optB86b-vdW": 3.739, "LDA": 3.685}, "binding_energy_in_the_lower_hollow_meV_per_A2": {"r²SCAN+rVV10": 16.79, "LDA": 12.89}, "stackings": {"first hollow": {"sites": "AbC AcB", "spacing_A": {"r²SCAN+rVV10": 3.151, "rev-vdW-DF2": 3.04, "optB86b-vdW": 3.049, "LDA": 2.875}, "potential's_step_mV": {"r²SCAN+rVV10": -262.8, "rev-vdW-DF2": -292.9, "optB86b-vdW": -289.5, "LDA": -222.0, "HSE06-D3(BJ)": -293.6}, "upward_force_left_on_the_upper_layer_eV_per_A_per_cell": {"HSE06-D3(BJ)": -0.116}, "electrons_moved_up_1e12_per_cm2": {"r²SCAN+rVV10": [-0.13]}, "shear_mode_of_rigid_layers_per_cm": {"r²SCAN+rVV10": 14.9, "optB86b-vdW": 15.3, "LDA": 17.2}, "breathing_mode_of_rigid_layers_per_cm": {"r²SCAN+rVV10": 28.1, "rev-vdW-DF2": 29.1, "optB86b-vdW": 28.8, "LDA": 32.2}, "gap_eV": {"r²SCAN+rVV10": 0.763, "LDA": 0.264, "HSE06": 1.17}, "valence_and_conduction_edges_against_the_vacuum_above_eV": {"r²SCAN+rVV10": [-6.162, -5.399], "LDA": [-5.847, -5.583], "HSE06": [-6.383, -5.213]}, "their_places": {"r²SCAN+rVV10": ["Γ, with 99% and 1% on the layers from the bottom", "M, with 3% and 97% on the layers from the bottom"], "rev-vdW-DF2 with spin–orbit coupling": ["Γ, with 98% and 2% on the layers from the bottom", "M, with 4% and 96% on the layers from the bottom"], "HSE06": ["Γ, with 99% and 1% on the layers from the bottom", "M, with 9% and 91% on the layers from the bottom"]}}, "second hollow": {"sites": "AbC BaC", "energy_over_the_first_hollow_meV_per_cell": {"r²SCAN+rVV10": 11.68, "LDA": 22.71, "HSE06-D3(BJ)": 19.37}, "spacing_A": {"r²SCAN+rVV10": 3.237, "rev-vdW-DF2": 3.136, "optB86b-vdW": 3.141, "LDA": 3.005}, "potential's_step_mV": {"r²SCAN+rVV10": -348.8, "rev-vdW-DF2": -404.6, "optB86b-vdW": -400.8, "LDA": -370.8, "HSE06-D3(BJ)": -366.2}, "upward_force_left_on_the_upper_layer_eV_per_A_per_cell": {"HSE06-D3(BJ)": -0.113}, "electrons_moved_up_1e12_per_cm2": {"r²SCAN+rVV10": [1.59]}, "shear_mode_of_rigid_layers_per_cm": {"r²SCAN+rVV10": 11.8, "optB86b-vdW": 11.6, "LDA": 11.2}, "breathing_mode_of_rigid_layers_per_cm": {"r²SCAN+rVV10": 27.6, "rev-vdW-DF2": 28.3, "optB86b-vdW": 28.2, "LDA": 29.6}, "gap_eV": {"r²SCAN+rVV10": 0.76, "LDA": 0.212, "HSE06": 1.128}, "valence_and_conduction_edges_against_the_vacuum_above_eV": {"r²SCAN+rVV10": [-6.231, -5.471], "LDA": [-5.962, -5.749], "HSE06": [-6.441, -5.313]}, "their_places": {"r²SCAN+rVV10": ["Γ, with 99% and 1% on the layers from the bottom", "M, with 44% and 56% on the layers from the bottom"], "rev-vdW-DF2 with spin–orbit coupling": ["Γ, with 99% and 1% on the layers from the bottom", "M, with 50% and 50% on the layers from the bottom"], "HSE06": ["Γ, with 99% and 1% on the layers from the bottom", "M, with 58% and 42% on the layers from the bottom"]}}, "bridge": {"sites": "midway between the hollows", "energy_over_the_first_hollow_meV_per_cell": {"r²SCAN+rVV10": 19.6, "LDA": 26.36, "HSE06-D3(BJ)": 32.29}, "spacing_A": {"r²SCAN+rVV10": 3.293, "LDA": 3.038}, "potential's_step_mV": {"r²SCAN+rVV10": -291.3, "LDA": -274.7, "HSE06-D3(BJ)": -317.1}, "upward_force_left_on_the_upper_layer_eV_per_A_per_cell": {"HSE06-D3(BJ)": -0.11}}, "eclipsed": {"sites": "AbC CbA", "energy_over_the_first_hollow_meV_per_cell": {"r²SCAN+rVV10": 75.58, "LDA": 78.43, "HSE06-D3(BJ)": 125.1}, "spacing_A": {"r²SCAN+rVV10": 3.774, "rev-vdW-DF2": 3.66, "optB86b-vdW": 3.659, "LDA": 3.555}, "potential's_step_mV": {"r²SCAN+rVV10": -247.1, "rev-vdW-DF2": -285.6, "optB86b-vdW": -284.8, "LDA": -217.5, "HSE06-D3(BJ)": -276.4}, "upward_force_left_on_the_upper_layer_eV_per_A_per_cell": {"HSE06-D3(BJ)": -0.093}}}, "sliding_between_the_hollows": {"change_in_the_step_from_the_first_to_the_second_mV": {"r²SCAN+rVV10": -86.1, "rev-vdW-DF2": -111.8, "optB86b-vdW": -111.3, "LDA": -148.8, "HSE06-D3(BJ)": -72.5}, "half_the_change_in_polarisation_pC_per_m": {"r²SCAN+rVV10": 0.381, "rev-vdW-DF2": 0.495, "optB86b-vdW": 0.493, "LDA": 0.659, "HSE06-D3(BJ)": 0.321}, "methods_agree_on_that_change's_sign": "yes", "methods_agree_on_the_lower_hollow": "yes", "barrier_from_the_lower_hollow_meV_per_cell": {"r²SCAN+rVV10": 20.04, "LDA": 27.95}, "barrier_from_the_lower_hollow_meV_per_A2": {"r²SCAN+rVV10": 1.652, "LDA": 2.377}, "barrier_from_the_higher_hollow_meV_per_cell": {"r²SCAN+rVV10": 8.35, "LDA": 5.24}, "largest_shear_stress_out_of_the_lower_hollow_MPa": {"r²SCAN+rVV10": 352.0, "LDA": 483.0}}, "r²SCAN+rVV10_along_the_long_diagonal": {"shift_from_the_eclipsed_stacking_A": [0.0, 1.08, 2.161, 2.701, 3.241, 3.781, 4.321, 5.401], "energy_meV_per_cell": [75.58, 47.89, 0.0, 10.07, 19.6, 17.22, 11.68, 49.22], "spacing_A": [3.774, 3.52, 3.151, 3.222, 3.293, 3.278, 3.237, 3.531], "potential's_step_mV": [-247.1, -252.3, -262.8, -266.1, -291.3, -327.2, -348.8, -274.9]}, "r²SCAN+rVV10_structure_in_the_first_hollow": {"cell_A": [[3.2409, -1.8711, 0.0], [3.2409, 1.8711, 0.0], [0.0, 0.0, 24.0]], "fractional_positions": {"Se": "0.0000 0.0000 0.3059; 0.6667 0.6667 0.4360; 0.0000 0.0000 0.5673", "Hf": "0.3333 0.3333 0.3710", "Sn": "0.6667 0.6667 0.6339", "S": "0.3333 0.3333 0.6941"}}, "run_times": ["r²SCAN+rVV10 relaxation in VASP, 15 runs (3 to 6 atoms): 61 to 616 s each on 8 vCPUs (AMD EPYC, Intel Xeon).", "r²SCAN+rVV10 relaxation in VASP, 6 runs (6 atoms): 371 to 880 s each on 16 vCPUs (AMD EPYC, Intel Xeon).", "r²SCAN+rVV10 single point and bands in VASP, 2 runs (6 atoms): 136 to 190 s each on 16 vCPUs (AMD EPYC).", "r²SCAN+rVV10 single points in VASP, 2 runs (6 atoms): 459 to 520 s each on 8 vCPUs (AMD EPYC).", "rev-vdW-DF2 relaxation in VASP, 18 runs (3 to 6 atoms): 29 to 1,006 s each on 8 vCPUs (AMD EPYC, Intel Xeon).", "rev-vdW-DF2 single point and bands in VASP, 2 runs (6 atoms): 83 to 155 s each on 8 vCPUs (AMD EPYC, Intel Xeon).", "rev-vdW-DF2 single point and bands with spin–orbit coupling in VASP, 2 runs (6 atoms): 303 to 585 s each on 16 vCPUs (AMD EPYC).", "rev-vdW-DF2 single points in VASP, 2 runs (6 atoms): 259 to 264 s each on 8 vCPUs (AMD EPYC).", "optB86b-vdW relaxation in VASP, 18 runs (3 to 6 atoms): 40 to 520 s each on 8 vCPUs (AMD EPYC, Intel Xeon).", "optB86b-vdW single point and bands in VASP, 2 runs (6 atoms): 88 to 232 s each on 8 vCPUs (AMD EPYC, Intel Xeon).", "optB86b-vdW single points in VASP, 2 runs (6 atoms): 253 to 263 s each on 8 vCPUs (AMD EPYC, Intel Xeon).", "LDA relaxation in VASP, 18 runs (3 to 6 atoms): 20 to 689 s each on 8 vCPUs (AMD EPYC, Intel Xeon).", "LDA single point and bands in VASP, 2 runs (6 atoms): 93 to 107 s each on 8 vCPUs (AMD EPYC).", "LDA single points in VASP, 2 runs (6 atoms): 183 to 202 s each on 8 vCPUs (AMD EPYC).", "HSE06-D3(BJ) single point in VASP, 4 runs (6 atoms): 834 to 1,174 s each on 32 vCPUs (AMD EPYC, Intel Xeon).", "r²SCAN+rVV10 single points with spin in VASP, 2 runs (6 atoms): 293 to 309 s each on 8 vCPUs (AMD EPYC).", "r²SCAN+rVV10 single points of the layers, together and alone, in VASP, 2 runs (6 atoms): 124 to 277 s each on 8 vCPUs (AMD EPYC)."]}